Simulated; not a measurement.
{"formula": "Y2ZrO5", "space_group": "Pnma", "property": "lattice thermal conductivity", "of": {"temperature_K": 300}, "method": {"name": "the phonons' Boltzmann equation with three-phonon, four-phonon and isotope scattering, and wave-like tunnelling between branches, on forces from r²SCAN", "program": "The DFT code, phono3py 4.13 and FourPhonon 1.3, with our own scripts for the force constants", "known_error": "In our test of r²SCAN near 300 K on 44 crystals that are bonded in three dimensions, it lay typically 13% above single crystals' measured values and 50% above polycrystals', and one in ten was off by a factor of 2."}, "notes": ["The crystal is taken as perfectly ordered, and any mixing of its elements on one kind of site, as in a solid solution, would usually lower the conductivity, and greatly if their masses differ widely.", "The conductivity is a mean over directions, for the perfect lattice as it is at 0 K, whether or not that survives to this temperature.", "The force constants were fitted to the forces in 46 randomly displaced supercells, with Born charges found by perturbation theory with r²SCAN.", "The strongest bonds set the cubic forces' share, which says little of a loosely held atom.", "The carriers' medians are weighted by the heat that each mode carries, and that of the free path needn't be the product of the other two. These medians follow whichever modes still carry the heat, so more scattering can raise them.", "Branches are counted from the lowest at each wavevector.", "The phonons' mesh has 175 wavevectors, and a listed mode's share of the heat is that of all its equivalent wavevectors together. The modes nearest Γ also stand for the longer waves that the mesh misses, so their shares, and those of the lowest frequencies, depend on the mesh.", "Tunnelling between branches is in the conductivity, and is left out of the shares of the heat and of the medians.", "The grains' walls are taken to scatter every phonon. The values by axis within one grain have the bulk crystal's tunnelling.", "Wavevectors q are in the reciprocal axes of the conventional cell.", "The remaining notes are on the crystal's structure and ground state.", "The gap in r²SCAN is typically 20 to 30% too narrow, by our tests."], "values": {"conductivity_W_per_m_K": 6.8, "conductivity_by_axis_W_per_m_K": {"a": 5.9, "b": 7.6, "c": 6.8}, "isotopically_pure_conductivity_W_per_m_K": 6.8, "conductivity_in_100_nm_grains_W_per_m_K": 4.7, "conductivity_by_axis_within_one_100_nm_grain_W_per_m_K": {"a": 3.9, "b": 5.5, "c": 4.7}, "frequency_below_which_heat_is_carried_in_100_nm_grains_cm-1": {"50%": 95, "90%": 230}, "percent_of_heat_by_the_lowest_three_branches_in_100_nm_grains": 51, "lattice_thermal_diffusivity_mm2_per_s": 2.4, "isochoric_heat_capacity_MJ_per_m3_K": 2.77, "heat_carriers": {"median_free_path_nm": 37, "median_speed_km_per_s": 3.7, "median_lifetime_ps": 9.3, "percent_of_heat_capacity_that_carries_half_the_heat": 0.65}, "frequency_below_which_heat_is_carried_cm-1": {"50%": 81, "90%": 197}, "percent_of_heat_by_frequency_cm-1": {"0 to 50": 21, "50 to 100": 46, "100 to 150": 15, "150 to 200": 9, "200 to 250": 4, "250 to 300": 1, "over 300": 4}, "percent_of_heat_by_branch": {"1": 21, "2": 26, "3": 17, "4": 5, "5": 3, "6": 3, "7 to 96": 25}, "modes_that_carry_the_most_heat": [{"branch": 3, "at": "q = (0, 1/5, 0)", "equivalent_wavevectors": 2, "frequency_cm-1": 81, "speed_km_per_s": 7.7, "lifetime_ps": 18, "percent_of_heat": 5.2}, {"branch": 3, "at": "q = (1/5, 0, 0)", "equivalent_wavevectors": 2, "frequency_cm-1": 48, "speed_km_per_s": 6.6, "lifetime_ps": 31, "percent_of_heat": 3.9}, {"branch": 2, "at": "q = (1/5, 1/5, 1/7)", "equivalent_wavevectors": 8, "frequency_cm-1": 61, "speed_km_per_s": 3.9, "lifetime_ps": 20, "percent_of_heat": 3.6}, {"branch": 2, "at": "q = (1/5, 0, 0)", "equivalent_wavevectors": 2, "frequency_cm-1": 28, "speed_km_per_s": 4.0, "lifetime_ps": 67, "percent_of_heat": 3.1}, {"branch": 1, "at": "q = (0, 0, 1/7)", "equivalent_wavevectors": 2, "frequency_cm-1": 32, "speed_km_per_s": 3.9, "lifetime_ps": 57, "percent_of_heat": 3.0}, {"branch": 3, "at": "q = (1/5, 0, 1/7)", "equivalent_wavevectors": 4, "frequency_cm-1": 72, "speed_km_per_s": 6.1, "lifetime_ps": 14, "percent_of_heat": 3.0}, {"branch": 3, "at": "q = (0, 0, 1/7)", "equivalent_wavevectors": 2, "frequency_cm-1": 54, "speed_km_per_s": 6.7, "lifetime_ps": 17, "percent_of_heat": 2.7}, {"branch": 2, "at": "q = (1/5, 1/5, 0)", "equivalent_wavevectors": 4, "frequency_cm-1": 51, "speed_km_per_s": 3.8, "lifetime_ps": 24, "percent_of_heat": 2.5}], "heat_capacity_weighted_anharmonic_linewidth_percent_of_frequency": 1.9, "cubic_forces_at_classical_thermal_displacements_percent_of_harmonic": 11, "four_phonon_percent_of_heat_carrying_phonons_scattering": 4, "tunnelling_percent_of_conductivity": 10}, "structure": {"cell": {"a": 9.63, "b": 6.559, "c": 5.972}, "sites": [["Y", "8d", 0.1747, 0.0015, 0.0176], ["Zr", "4c", 0.0055, 0.25, 0.5611], ["O", "4c", 0.004, 0.25, 0.9421], ["O", "4c", 0.1843, 0.25, 0.3331], ["O", "4c", 0.2926, 0.25, 0.8117], ["O", "8d", 0.0949, 0.5283, 0.6538]], "relaxed_in": "r²SCAN", "starting_structure": "a calculated one from the Alexandria database"}, "ground_state": {"method": "r²SCAN", "program": "dft", "energy_above_hull_meV_per_atom": 30, "magnetic_order": "none"}, "notes_on_the_results": {"notes": ["The conductivity would be 4% higher without four-phonon scattering, and unchanged in the relaxation-time approximation.", "Our own correction for the longest sound waves, which phono3py's mesh samples poorly, gives 16% of the conductivity.", "Tunnelling isn't calculated again for the mean values without four-phonon scattering, with one isotope of each element and in grains, but is held at 0.68 W/(m K).", "By the fitted force constants, the lowest optical mode at Γ is 75 cm⁻¹, with 92% of its kinetic energy on Y; and the lowest mode of the waves that double the cell, at q = (1/2, 0, 0), is 66 cm⁻¹, moving the atoms mostly along c, with 58% of its kinetic energy on Y, 23% on Zr and 19% on O.", "A separate calculation of its harmonic spectrum, by frozen waves, found no imaginary mode at its own wavevectors."]}, "run_times": {"this_property": ["Drawing of randomly displaced supercells: 4 s on 4 vCPUs (AMD EPYC).", "r²SCAN single point, 3 runs: from 14 s (96 atoms, 4 k-points) to 46 s (160 atoms, 6 k-points) on 16 vCPUs, summing to 80 s.", "r²SCAN single point, 2 runs (160 atoms): 3 s (4 k-points) and 3 s (6 k-points) on one H100 GPU.", "r²SCAN single point, 45 runs: from 13 s (128 atoms, 1 k-point) to 2.5 min (160 atoms, 4 k-points) on 4 vCPUs, summing to 42 min.", "r²SCAN DFPT permittivity and Born charges with their ground state (32 atoms, 24 k-points, further k-points of its own for the field's response): 42 s on 4 vCPUs (AMD EPYC 9R45).", "phono3py and FourPhonon, phonon Boltzmann transport with three-phonon scattering and randomly sampled four-phonon processes, after a fit of force constants to given forces (32 atoms, 175 three-phonon q-points): 8.0 min on 16 vCPUs (Intel Xeon).", "Together these used 5.4 vCPU-hours and 6 s of an H100."]}}